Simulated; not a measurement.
{"formula": "MnVO4·H2O", "space_group": "C2/c", "property": "electric field gradients and quadrupole couplings", "method": {"name": "r²SCAN+U (U = 1.7 eV on Mn and 1 eV on V)", "program": "dft", "known_error": "In our tests on 74 crystals, none a known magnet or with a U, 83 quadrupole couplings lay typically 10% from the measured ones, but small ones can be far off, and in four salts with nearly degenerate d orbitals Fe's Mössbauer splittings were mostly 1.6 to 3 times too large."}, "notes": ["The gradients are for atoms at rest. Vzz is the tensor's principal value of largest size. A coupling is the size of eQVzz/h, for the isotope's tabulated quadrupole moment Q (Stone, IAEA, INDC(NDS)-0833, 2021). A site's number counts its element's sites in the structure's order.", "The gradients are those of the magnetic state, whose order, uneven filling of the orbitals or slight distortion can give a site a gradient or an asymmetry that the structure's symmetry forbids. Where it makes a site's atoms differ, the largest is given. An NQR line leaves out the hyperfine field of that order, which would split it.", "Our tests had no ²H. Where water or a CH₃, NH₃ or NH₄ group turns, a measured coupling is an average, and can be far smaller.", "The remaining notes are on the crystal's structure and ground state.", "In our tests on oxides, the gap in r²SCAN with a U missed measured ones by 0.5 eV on average, and was about as often too wide as too narrow.", "r²SCAN+U can choose the wrong magnetic order, or give one to a crystal that really has none."], "caution": "Some of these results are doubtful; see the notes after them.", "values": {"sites": {"Mn": {"Vzz_1e21_V_per_m2": 1.15, "asymmetry": 0.79, "isotope": "55Mn", "quadrupole_coupling_size_MHz": 9.14, "highest_NQR_line_MHz": 2.5}, "V": {"Vzz_1e21_V_per_m2": -1.64, "asymmetry": 0.74, "Vzz_axis": "at 35° to its shortest bond (to O)", "isotope": "51V", "quadrupole_coupling_size_MHz": 2.07, "highest_NQR_line_MHz": 0.417}, "O1": {"Vzz_1e21_V_per_m2": -11.2, "asymmetry": 0.91, "isotope": "17O", "quadrupole_coupling_size_MHz": 6.92, "highest_NQR_line_MHz": 1.86}, "O2": {"Vzz_1e21_V_per_m2": 5.34, "asymmetry": 0.44, "isotope": "17O", "quadrupole_coupling_size_MHz": 3.3, "highest_NQR_line_MHz": 0.957}, "O3": {"Vzz_1e21_V_per_m2": 4.53, "asymmetry": 0.73, "isotope": "17O", "quadrupole_coupling_size_MHz": 2.8, "highest_NQR_line_MHz": 0.775}, "H": {"Vzz_1e21_V_per_m2": 3.3, "asymmetry": 0.09, "isotope": "2H", "quadrupole_coupling_size_MHz": 0.228, "highest_NQR_line_MHz": 0.176}}}, "structure": {"cell": {"a": 7.061, "b": 8.052, "c": 7.656, "beta": 112.37}, "sites": [["Mn", "4c", 0.25, 0.25, 0], ["V", "4e", 0, 0.0699, 0.25], ["O", "4e", 0, 0.6037, 0.25], ["O", "8f", 0.0411, 0.1895, 0.0846], ["O", "8f", 0.2133, 0.0515, 0.8546], ["H", "8f", 0.0798, 0.4694, 0.7005]], "relaxed_in": "r²SCAN+U (U = 1.7 eV on Mn and 1 eV on V)", "starting_structure": "a calculated one from the Open Quantum Materials Database"}, "ground_state": {"method": "r²SCAN+U", "program": "dft", "energy_above_hull_meV_per_atom": 0, "magnetic_order": "antiferromagnetic"}, "notes_on_the_results": {"notes": ["By Löwdin's projections, V's d orbitals hold 3.22 electrons, and dxy + dx²−y² − (dxz + dyz)/2 − dz² is −0.05, with z along the axis of Vzz. These counts move charge from anions to cations, so they compare only between sites with like neighbours, and to about 0.03 electron. A positive imbalance makes Vzz more positive, but uneven p orbitals, which aren't counted, often outweigh it.", "Where the asymmetry is near 1, Vzz's sign and axis say little.", "The remaining notes are on the crystal's structure and ground state.", "The electrons with a U may settle in several states, and this is the lowest that a search found in this cell."]}, "run_times": {"this_property": ["r²SCAN+U single point with electric field gradients (36 atoms, 96 k-points, spin-polarised): 77 s on 16 vCPUs (Intel Xeon).", "r²SCAN+U single point (36 atoms, 96 k-points, spin-polarised): 55 s on 16 vCPUs (Intel Xeon).", "Together these used 35 vCPU-minutes."]}}